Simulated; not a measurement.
{"formula": "AgReCl6", "space_group": "R-3", "property": "magnetic ground state among collinear orders", "method": {"name": "r²SCAN", "program": "dft", "known_error": "On oxides and halides that come out as metals without a U in our tests, it told rightly whether a magnet has a net moment or is an antiferromagnet in 25 of 44, and gave moments to 32 of 38 that have no magnetic order. Its competing phases and elements may have used any of our builds. Put on one zero, their energies agreed within 0.13 meV per atom in nine of ten, but about one magnetic run in fifty ended in another state."}, "notes": ["The moments are spins alone, and a site's is that within a sphere whose radius is about 0.4 of its atom's shortest bond. That holds only a third to three quarters of a 4d or 5d ion's spin.", "The values with spin–orbit coupling rest on a further run, with no atom moved and the spins started along c. All the others leave it out.", "The polarisation is averaged over about 0.1 eV.", "Without a U, r²SCAN can turn an insulating oxide or halide with moments into a metal.", "The magnetic orders were compared without spin–orbit coupling, which is strong on Re, and can change which is lowest.", "r²SCAN can give a metal moments that are too large, or that the real one lacks, and can choose the wrong order."], "caution": "Some of these results are doubtful; see the notes after them.", "values": {"magnetic_order": "ferromagnetic", "kind_of_order_is_decided_in_this_method": true, "net_moment_μB_per_formula_unit": 2.0, "magnetisation_T": 0.12, "site_moments_μB": {"Ag": -0.03, "Re": 1.28}, "spin_polarisation_at_fermi_level_percent": 100, "whole_band_gap_of_the_insulating_spin_eV": 1.56, "with_spin_orbit": {"sizes_of_spin_moments_μB": {"Re": 1.22}, "net_spin_moment_μB_per_formula_unit": 1.94}, "without_it_on_the_same_k_points": {"sizes_of_spin_moments_μB": {"Re": 1.28}, "net_spin_moment_μB_per_formula_unit": 2.0}, "list_of_orders": [{"order": "parallel spins", "energy_meV_per_magnetic_atom": 0}, {"order": "spins opposed in 1/3 of the Re–Re pairs at 6.18 Å and 1/6 at 6.72 Å", "energy_meV_per_magnetic_atom": 25}, {"order": "spins opposed in 2/3 of the Re–Re pairs at 6.18 Å and 1/3 at 6.72 Å", "energy_meV_per_magnetic_atom": 54}, {"order": "spins opposed in none of the Re–Re pairs at 6.18 Å and all at 6.72 Å", "energy_meV_per_magnetic_atom": 61}]}, "structure": {"cell": {"a": 6.181, "c": 17.08}, "sites": [["Ag", "3a", 0, 0, 0], ["Re", "3b", 0, 0, 0.5], ["Cl", "18f", 0.0196, 0.3176, 0.422]], "relaxed_in": "r²SCAN", "starting_structure": "a calculated one from the Alexandria database"}, "ground_state": {"method": "r²SCAN", "program": "dft", "energy_above_hull_meV_per_atom": 0}, "notes_on_the_results": {"notes": ["By their coarse meshes of k-points, the list's energies can be several meV off.", "This is the lowest state found from 14 collinear starts. The list's distances and energies, per Re, are from rougher runs with fewer k-points, on the structure relaxed from parallel spins. With the two compared states relaxed and with the full k-points, the best other state of short period (spins opposed in 2/3 of the pairs at 6.18 Å and 1/3 at 6.72 Å) lies 46 meV per Re higher. An order that turns over less often, as with two layers up and two down, or unevenly, as with one spin in four, lies closer to parallel spins, at +26 meV per Re with the full k-points, but isn't counted as the best other state. The list leaves out further states, from +63 up.", "The Re ions lie on a symmetry axis and, by a rough count from the net moment, may have their d level partly filled. Uniform strains that split it led to no clearly lower state, but no run started from a Jahn–Teller distortion that alternates from ion to ion. So r²SCAN could have missed a gap that needs such a distortion, or an order of the orbitals or charges.", "It is a half-metal, with its gap in the minority spin.", "Spin–orbit coupling takes the ground state's density of states at the Fermi level from 0.47 to 0.37 per eV per atom."]}}